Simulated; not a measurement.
{"material": "amorphous SiO₂/largely crystalline HfO₂ with an oxide layer of 75% Lu and 25% Sc", "family": "dipole layers between amorphous silica and largely crystalline hafnia", "design": {"dopant": "Sc", "codopant": "Lu", "share": 75}, "added_cations_1e14_per_cm2": {"Lu": 5.44, "Sc": 1.81}, "method": "Learned potentials made this structure. NEP89 quenched the two films, and PET-MAD relaxed them, and then, with every mass set to 25 u, melted the middle of the stack at 5000 K, held it at 3200 K for 4.5 ps, cooled it to 1400 K in 9 ps and then to 100 K, and relaxed it. r²SCAN at 500 eV (PAW, Γ point, dipole correction) then relaxed it for up to 12 steps, towards 0.12 eV/Å. Atoms tagged 0 stayed where the potentials put them, and those tagged 2 moved as one body. The undoped stacks' and crystalline oxides' values were calculated beforehand in the DFT code, with the same PAW files. A threshold shift is the vacuum step of a blank, which is the same stack with a layer of HfO₂, less this stack's.", "check_against_measurements": "This method missed its check: for six elements, differences between mean shifts were 0.32 V off, where 0.25 was allowed and predicting no change gives 0.44. That supports a large change's direction, and not its size. The other quantities are unchecked. No measured shift was compared for Lu. Measured with Sc alone, in other stacks: −0.05 V for a whole film of its oxide, with fixed charge taken out (Adachi et al., ECS Transactions 11(4), 157, 2007).", "limits": "There is no silicon channel, gate metal or fixed charge, and the layer was put at the interface by hand. The potentials have no explicit long-range electrostatics. PET-MAD's energies favour large dipoles more than r²SCAN's do, so it probably exaggerates differences between layers. The slab's free faces can set its gap. The melt's height is fixed by an assumed volume for each oxide, which the added thickness mostly repeats.", "note": "This is one small glass. Its step scatters from glass to glass by 0.6 to 1.2 V, depending on the layer, so only the mean of many is a prediction. A state's shares are as the DFT code divides it among the atoms, and another division would give other shares.", "zero_of_the_shifts": "The blank only adds HfO₂ to HfO₂, which should shift nothing, yet its vacuum step lies 0.26 ± 0.05 V from that of the stack with no layer, for an unknown cause. So the zero of these shifts is unsure by about that much, and those from the blank were mostly more negative than the measured ones. This layer's mean shift is negative from the blank and positive from the stack with no layer, so the calculation doesn't show which way it moves a threshold.", "threshold_shift_of_all_cells_V": {"mean": -0.256, "standard_error": 0.078, "cells": 124, "mean_from_the_stack_with_no_layer": 0.012}, "r2SCAN": {"vacuum_step_hafnia_less_silica_eV": -1.476, "slab_gap_eV": 3.968, "highest_filled_state_shares": {"O": 0.93, "Si": 0.0, "Hf": 0.05, "Sc": 0.0, "Lu": 0.01}, "lowest_empty_state_shares": {"O": 0.41, "Si": 0.0, "Hf": 0.59, "Sc": 0.0, "Lu": 0.0}, "threshold_shift_V": 0.525, "largest_force_left_eV_per_angstrom": 0.116, "dopants": {"Lu": {"effective_coordination_number": 5.19, "oxygen_bond_angstrom": 2.189, "share_of_its_oxygens_on_Si": 0.66, "share_of_its_oxygens_on_Hf": 0.45}, "Sc": {"effective_coordination_number": 5.35, "oxygen_bond_angstrom": 2.102, "share_of_its_oxygens_on_Si": 0.67, "share_of_its_oxygens_on_Hf": 0.33}}, "Si_O_Si_bridges": 39, "oxygens_on_one_Si": 19, "O_O_bonds": 0}, "structure_from_the_learned_potentials": {"cell_angstrom": [10.5, 10.5, 29.0], "elements": "O O O O Si O O Si O O O Si O O Si O O Si O O O O O O O O O O Si O Si O Si O O Si O Si O O O O Si O Si O O Si O O Si Si Si O O Si O O O O O Si Si O Si Si O Si Si Si O O O O O O O O O O Hf Hf Hf Hf Hf O Hf O O Hf Hf O O O O O O O O Hf O O O Hf Hf O Hf O O Hf Hf O Hf O O Hf O O O O O O Hf O O Hf Hf Hf O O Hf Hf Hf O Hf O O O O O O O O O Sc O O Sc Lu Lu O O O Lu Lu O O O O O O Lu Lu O", "tags": "01000010101100001000110010110110011101110110101010101000111111100011011021212121222121112212122222112212122111122221211112211211211122221111122111111111111111111111", "positions_angstrom": [[1.927, 1.31, 7.746], [7.68, 9.525, 12.905], [3.949, 4.829, 5.974], [0.362, 1.265, 5.625], [1.901, 1.433, 6.113], [4.692, 8.739, 5.49], [0.006, 4.657, 15.489], [2.369, 4.428, 6.104], [1.931, 8.997, 11.844], [0.579, 6.617, 7.548], [4.054, 3.066, 14.899], [7.64, 5.838, 11.001], [9.398, 4.539, 7.326], [5.057, 4.369, 8.175], [8.849, 8.543, 6.17], [2.846, 0.21, 5.598], [4.823, 0.216, 17.139], [0.757, 1.27, 8.862], [10.086, 7.746, 5.449], [2.122, 8.178, 5.969], [6.826, 0.568, 11.46], [0.001, 8.146, 9.941], [7.41, 8.107, 5.537], [7.438, 3.297, 8.551], [5.461, 2.634, 10.116], [5.612, 6.641, 6.784], [5.033, 8.006, 9.685], [0.986, 9.127, 14.442], [5.364, 5.053, 6.744], [0.401, 6.228, 12.307], [4.584, 7.794, 13.948], [6.166, 9.104, 7.608], [8.04, 3.655, 7.074], [0.583, 2.432, 9.937], [0.237, 5.174, 9.696], [9.002, 8.236, 9.354], [9.86, 1.13, 8.057], [0.655, 9.334, 10.897], [5.119, 0.093, 9.607], [9.174, 1.472, 11.582], [2.357, 2.89, 5.551], [8.235, 9.512, 10.142], [7.877, 0.567, 15.78], [6.804, 4.389, 6.263], [0.184, 2.145, 11.52], [1.598, 4.3, 7.56], [2.424, 5.268, 14.928], [5.981, 8.136, 6.301], [4.589, 1.239, 12.104], [1.528, 5.65, 5.35], [5.482, 1.176, 10.748], [9.491, 1.085, 6.47], [6.103, 3.847, 9.298], [8.904, 10.156, 6.019], [3.611, 9.394, 7.796], [0.962, 7.053, 6.031], [0.392, 3.676, 12.054], [7.216, 6.763, 12.253], [8.034, 7.002, 9.878], [1.027, 10.446, 9.778], [6.407, 5.03, 10.358], [8.521, 10.433, 11.68], [2.241, 9.201, 13.439], [8.875, 8.168, 7.744], [4.966, 9.235, 8.687], [0.256, 5.11, 8.064], [3.323, 10.337, 13.864], [10.434, 5.059, 11.318], [3.306, 9.262, 6.197], [9.899, 4.762, 17.012], [9.972, 9.67, 11.936], [8.444, 2.309, 6.25], [2.564, 6.509, 23.588], [0.762, 0.935, 18.254], [2.56, 1.26, 23.591], [2.131, 7.896, 19.233], [6.062, 8.949, 23.647], [3.267, 4.187, 17.289], [4.309, 1.299, 21.637], [4.898, 6.841, 17.591], [9.563, 5.138, 22.117], [4.313, 2.552, 23.221], [0.814, 7.801, 23.218], [0.494, 2.502, 19.457], [7.811, 7.802, 23.218], [1.282, 1.312, 12.311], [0.723, 6.318, 19.479], [9.415, 10.281, 20.002], [7.812, 1.302, 21.636], [0.813, 2.551, 23.219], [4.317, 0.471, 19.201], [2.563, 8.949, 23.65], [9.39, 7.289, 15.155], [0.814, 4.023, 21.83], [0.808, 1.3, 21.635], [2.563, 3.7, 23.648], [9.561, 6.506, 23.589], [7.81, 6.551, 21.634], [7.762, 9.431, 15.845], [1.796, 3.7, 15.997], [6.061, 6.508, 23.588], [9.563, 3.697, 23.642], [2.68, 5.477, 19.914], [2.565, 10.388, 22.122], [0.812, 9.52, 19.221], [6.062, 1.259, 23.591], [6.062, 5.138, 22.118], [10.449, 6.258, 17.505], [8.367, 4.499, 17.224], [8.986, 7.838, 17.094], [3.878, 3.886, 19.145], [7.812, 9.274, 21.831], [6.062, 10.388, 22.121], [9.563, 8.946, 23.642], [6.063, 3.7, 23.645], [7.912, 0.901, 19.246], [4.31, 6.549, 21.632], [4.443, 9.01, 18.699], [5.883, 4.255, 16.515], [2.474, 2.717, 19.786], [7.564, 9.176, 18.298], [4.312, 4.022, 21.831], [4.312, 7.8, 23.219], [5.522, 5.152, 19.54], [2.528, 10.407, 20.012], [7.813, 2.552, 23.219], [6.669, 5.549, 17.794], [7.872, 8.069, 20.001], [4.312, 9.272, 21.832], [0.058, 9.119, 17.333], [5.752, 8.796, 17.125], [4.18, 7.18, 19.528], [9.564, 10.387, 22.119], [0.816, 9.274, 21.832], [2.563, 5.137, 22.118], [7.812, 4.024, 21.83], [9.014, 2.446, 19.48], [5.996, 7.757, 20.177], [6.596, 1.083, 14.851], [10.024, 7.924, 19.704], [1.68, 1.895, 15.256], [9.563, 1.255, 23.591], [0.812, 6.548, 21.634], [8.122, 6.656, 18.654], [4.398, 4.994, 15.43], [5.035, 2.327, 18.636], [7.491, 1.244, 17.245], [5.7, 10.486, 13.396], [6.475, 8.43, 11.061], [0.575, 0.198, 15.919], [7.071, 7.122, 16.413], [2.963, 7.744, 13.877], [5.256, 6.37, 14.205], [0.779, 6.585, 14.322], [5.456, 2.158, 16.45], [8.815, 4.847, 11.338], [9.982, 4.936, 20.054], [5.102, 8.618, 12.636], [0.5, 3.707, 17.721], [9.318, 1.0, 15.307], [6.139, 0.203, 20.026], [7.519, 7.718, 14.294], [2.926, 1.841, 13.426], [5.307, 8.794, 15.056]]}, "structure_after_r2SCAN": {"cell_angstrom": [10.5, 10.5, 29.0], "elements": "O O O O Si O O Si O O O Si O O Si O O Si O O O O O O O O O O Si O Si O Si O O Si O Si O O O O Si O Si O O Si O O Si Si Si O O Si O O O O O Si Si O Si Si O Si Si Si O O O O O O O O O O Hf Hf Hf Hf Hf O Hf O O Hf Hf O O O O O O O O Hf O O O Hf Hf O Hf O O Hf Hf O Hf O O Hf O O O O O O Hf O O Hf Hf Hf O O Hf Hf Hf O Hf O O O O O O O O O Sc O O Sc Lu Lu O O O Lu Lu O O O O O O Lu Lu O", "tags": "01000010101100001000110010110110011101110110101010101000111111100011011021212121222121112212122222112212122111122221211112211211211122221111122111111111111111111111", "positions_angstrom": [[1.927, 1.31, 7.746], [7.634, 9.486, 12.804], [3.949, 4.829, 5.974], [0.362, 1.265, 5.625], [1.901, 1.433, 6.113], [4.692, 8.739, 5.49], [-0.014, 4.66, 15.255], [2.369, 4.428, 6.104], [1.925, 8.976, 11.803], [0.579, 6.617, 7.548], [4.05, 3.048, 14.777], [7.678, 5.779, 10.968], [9.398, 4.539, 7.326], [5.057, 4.369, 8.175], [8.849, 8.543, 6.17], [2.846, 0.21, 5.598], [4.842, 0.172, 16.975], [0.757, 1.27, 8.862], [10.086, 7.746, 5.449], [2.122, 8.178, 5.969], [6.853, 0.604, 11.398], [0.022, 8.135, 9.913], [7.41, 8.107, 5.537], [7.438, 3.297, 8.551], [5.442, 2.642, 10.092], [5.612, 6.641, 6.784], [5.012, 7.986, 9.653], [0.993, 9.129, 14.392], [5.364, 5.053, 6.744], [0.37, 6.225, 12.236], [4.573, 7.758, 13.833], [6.166, 9.104, 7.608], [8.04, 3.655, 7.074], [0.592, 2.439, 9.924], [0.248, 5.155, 9.684], [9.023, 8.215, 9.342], [9.86, 1.13, 8.057], [0.648, 9.329, 10.871], [5.135, 0.097, 9.566], [9.173, 1.46, 11.534], [2.357, 2.89, 5.551], [8.227, 9.483, 10.095], [7.872, 0.541, 15.601], [6.804, 4.389, 6.263], [0.178, 2.127, 11.497], [1.598, 4.3, 7.56], [2.422, 5.244, 14.75], [5.981, 8.136, 6.301], [4.585, 1.2, 12.028], [1.528, 5.65, 5.35], [5.503, 1.176, 10.697], [9.491, 1.085, 6.47], [6.1, 3.844, 9.285], [8.904, 10.156, 6.019], [3.611, 9.394, 7.796], [0.962, 7.053, 6.031], [0.415, 3.649, 12.052], [7.251, 6.703, 12.21], [8.089, 6.947, 9.851], [1.026, 10.44, 9.757], [6.408, 5.027, 10.338], [8.5, 10.422, 11.619], [2.243, 9.196, 13.389], [8.875, 8.168, 7.744], [4.966, 9.235, 8.687], [0.256, 5.11, 8.064], [3.345, 10.319, 13.78], [10.439, 5.013, 11.294], [3.306, 9.262, 6.197], [9.859, 4.743, 16.762], [9.948, 9.655, 11.895], [8.444, 2.309, 6.25], [2.5, 6.426, 23.383], [0.643, 0.939, 18.122], [2.496, 1.177, 23.386], [2.066, 7.859, 19.033], [5.998, 8.866, 23.442], [3.19, 4.207, 17.132], [4.245, 1.217, 21.432], [4.839, 6.77, 17.424], [9.498, 5.055, 21.912], [4.248, 2.47, 23.016], [0.749, 7.719, 23.014], [0.396, 2.641, 19.299], [7.747, 7.719, 23.014], [1.272, 1.26, 12.252], [0.699, 6.302, 19.263], [9.311, 10.183, 19.82], [7.747, 1.219, 21.431], [0.748, 2.469, 23.015], [4.26, 0.428, 19.021], [2.499, 8.867, 23.446], [9.36, 7.251, 15.026], [0.75, 3.94, 21.626], [0.744, 1.218, 21.43], [2.498, 3.618, 23.444], [9.497, 6.423, 23.384], [7.745, 6.469, 21.429], [7.78, 9.411, 15.688], [1.768, 3.689, 15.81], [5.996, 6.426, 23.384], [9.498, 3.615, 23.437], [2.63, 5.434, 19.727], [2.5, 10.305, 21.917], [0.734, 9.533, 19.056], [5.998, 1.177, 23.386], [5.998, 5.056, 21.913], [10.439, 6.22, 17.297], [8.325, 4.517, 16.971], [8.978, 7.814, 16.94], [3.838, 3.837, 18.963], [7.748, 9.192, 21.626], [5.998, 10.306, 21.916], [9.499, 8.863, 23.437], [5.999, 3.617, 23.441], [7.848, 0.845, 19.056], [4.246, 6.467, 21.427], [4.34, 8.97, 18.506], [5.825, 4.216, 16.423], [2.412, 2.678, 19.572], [7.516, 9.134, 18.122], [4.248, 3.94, 21.626], [4.248, 7.718, 23.014], [5.504, 5.069, 19.406], [2.47, 10.358, 19.824], [7.748, 2.47, 23.014], [6.642, 5.523, 17.657], [7.82, 8.024, 19.806], [4.248, 9.19, 21.627], [0.029, 9.086, 17.177], [5.714, 8.759, 16.988], [4.103, 7.145, 19.334], [9.5, 10.305, 21.914], [0.752, 9.192, 21.627], [2.498, 5.055, 21.914], [7.748, 3.942, 21.625], [8.945, 2.371, 19.351], [5.937, 7.714, 19.948], [6.588, 1.052, 14.686], [9.977, 7.866, 19.514], [1.693, 1.863, 15.137], [9.498, 1.173, 23.387], [0.747, 6.466, 21.429], [8.122, 6.589, 18.51], [4.365, 4.981, 15.324], [4.98, 2.275, 18.451], [7.487, 1.22, 17.062], [5.671, 10.432, 13.289], [6.498, 8.347, 10.996], [0.529, 0.232, 15.834], [7.03, 7.111, 16.303], [2.954, 7.731, 13.815], [5.247, 6.34, 14.099], [0.784, 6.599, 14.228], [5.453, 2.124, 16.277], [8.824, 4.755, 11.293], [10.063, 4.762, 19.781], [5.073, 8.562, 12.514], [0.419, 3.655, 17.463], [9.298, 1.012, 15.116], [6.076, 0.131, 19.832], [7.491, 7.68, 14.194], [2.937, 1.827, 13.319], [5.3, 8.766, 14.925]]}, "run_times": ["melt and quench of 2 cells with the learned potential PET-MAD, 64 runs (164 atoms): 2,024 to 5,140 s each on 4 vCPUs (AMD EPYC, Intel Xeon).", "r²SCAN relaxation, 128 runs (164 atoms): 130 to 1,020 s each on 16 vCPUs (AMD EPYC, Intel Xeon).", "HSE06 single point, 4 runs (164 atoms): 425 to 596 s each on 16 vCPUs (AMD EPYC)."]}